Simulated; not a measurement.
{"formula": "C7H5N", "space_group": "C2/c", "property": "electric field gradients and quadrupole couplings", "method": {"name": "r²SCAN+rVV10", "program": "dft", "known_error": "In our tests on 74 crystals, 83 quadrupole couplings of various elements lay typically 10% from the measured ones, and within 25% four times in five, though small ones can be far off."}, "notes": ["The gradients are for atoms at rest. Vzz is the tensor's principal value of largest size. A coupling is the size of eQVzz/h, for the isotope's tabulated quadrupole moment Q (Stone, IAEA, INDC(NDS)-0833, 2021). A site's number counts its element's sites in the structure's order.", "Our tests had no ²H, and no ¹⁴N in a molecule. Where water or a CH₃, NH₃ or NH₄ group turns, a measured coupling is an average, and can be far smaller.", "The remaining notes are on the crystal's structure and ground state.", "In a crystal of molecules, the gap in r²SCAN+rVV10 was typically 35 to 45% narrower than by G₀W₀ in our tests."], "values": {"sites": {"C1": {"Vzz_1e21_V_per_m2": -3.14, "asymmetry": 0.23}, "C2": {"Vzz_1e21_V_per_m2": -2.34, "asymmetry": 0.07}, "C3": {"Vzz_1e21_V_per_m2": 2.67, "asymmetry": 0.75}, "C4": {"Vzz_1e21_V_per_m2": 3.0, "asymmetry": 0.58}, "C5": {"Vzz_1e21_V_per_m2": 2.83, "asymmetry": 0.22}, "H1": {"Vzz_1e21_V_per_m2": 2.58, "asymmetry": 0.01, "isotope": "2H", "quadrupole_coupling_size_MHz": 0.179, "highest_NQR_line_MHz": 0.134}, "H2": {"Vzz_1e21_V_per_m2": 2.8, "asymmetry": 0.07, "isotope": "2H", "quadrupole_coupling_size_MHz": 0.193, "highest_NQR_line_MHz": 0.148}, "H3": {"Vzz_1e21_V_per_m2": 2.88, "asymmetry": 0.07, "isotope": "2H", "quadrupole_coupling_size_MHz": 0.199, "highest_NQR_line_MHz": 0.152}, "N": {"Vzz_1e21_V_per_m2": -9.4, "asymmetry": 0.31, "Vzz_axis": "along b", "isotope": "14N", "quadrupole_coupling_size_MHz": 4.65, "highest_NQR_line_MHz": 3.84}}}, "structure": {"cell": {"a": 9.598, "b": 8.637, "c": 7.069, "beta": 118.33}, "sites": [["C", "4e", 0, 0.0679, 0.25], ["C", "4e", 0, 0.2079, 0.25], ["C", "4e", 0, 0.3721, 0.25], ["C", "8f", 0.1305, 0.3836, 0.7934], ["C", "8f", 0.1369, 0.4563, 0.2949], ["H", "4e", 0, 0.9426, 0.25], ["H", "8f", 0.2368, 0.3178, 0.8299], ["H", "8f", 0.2472, 0.3983, 0.3337], ["N", "4e", 0, 0.6975, 0.25]], "relaxed_in": "r²SCAN+rVV10", "starting_structure": "a measured one from the Crystallography Open Database"}, "ground_state": {"method": "r²SCAN+rVV10", "program": "dft", "energy_above_hull_meV_per_atom": 366, "magnetic_order": "none"}, "notes_on_the_results": {"notes": ["By Löwdin's projections, N's p orbital along the axis of Vzz holds 1.61 electrons, and the two across it 1.15 each on average. These counts move charge from anions to cations, so they compare only between sites with like neighbours, and to about 0.03 electron. In our tests such counts followed large changes of a gradient, but not always those of about 10%.", "The remaining notes are on the crystal's structure and ground state.", "Its volume ends 9% smaller than in the measured structure from which it began. The calculation leaves out thermal and zero-point expansion."]}, "run_times": {"this_property": ["r²SCAN+rVV10 single point with electric field gradients (26 atoms, 144 k-points): 4 s on 16 vCPUs (AMD EPYC).", "r²SCAN+rVV10 single point (26 atoms, 144 k-points): 5 s on 16 vCPUs (AMD EPYC).", "Together these used 2.4 vCPU-minutes."]}}